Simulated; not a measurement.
{"step": "HCN* → CN* + H*", "face": "tetragonal MoSi₂(110)", "about": "Part of a network of reactions for the thermal atomic layer deposition of MoSi2 on itself. The slab was cut from the crystal at rev-vdW-DF2's lattice (a = 3.215, c = 7.867 Å), and is 6.8 Å thick, with its lowest 50% of atoms held and Mo and Si outermost. In rev-vdW-DF2 its surface energy is 8% above that of the lowest face that was tried, (112), at chemical potentials midway between those of the film's equilibria with its two neighbouring solids. In rev-vdW-DF2's tests of this slab with Cl, CO and an adatom, a finer k-mesh than the energies' moved an energy of adsorption by up to 0.005 eV (0.2%), a wider cell (where the site was the same) by 0.007 eV (0.3%), and more held layers by 0.04 eV (2.1%), where the percentages are of those energies' mean size. The film is taken to be this form of the crystal, though it may grow in another, or be amorphous.", "method": "Plane-wave PAW DFT in our DFT code. rev-vdW-DF2 made the structures and vibrations, from starts that learned potentials proposed, and r²SCAN+rVV10, optB88-vdW and RPBE are single points on those structures. optB88-vdW is close kin to rev-vdW-DF2, so their agreement shows little, and RPBE has no dispersion, so it binds large fragments too weakly. A star marks what is adsorbed. Each fragment is alone in its cell on a clean face, where a film that grows is crowded and rough. Energies are electronic, with no zero-point energy unless they say so. The slab is Mo28Si56, with its lowest 42 atoms held, in a cell of 1.25 nm² by 22.5 Å, with a dipole correction. Its k-mesh is 2×2 shifted for structures and 3×3 for energies, which are extrapolated from a Gaussian smearing of 0.2 eV. Each energy had a search for lower electronic states. rev-vdW-DF2's also tested for a magnet, and the other methods have spin only where it found one. Wavenumbers are with the slab held still, so by the reduced mass the stretch of a bond to one of its atoms is too low, by up to about half where that atom is much the lighter. Reactants and products are each at their lowest found, and apart, from runs that aren't among those timed here. Free molecules and solids were relaxed in rev-vdW-DF2 too, in cells and meshes of their own, and each method has one cutoff for them and the slab. Atoms count as bonded within 1.22 times the sum of their covalent radii plus 0.1 Å, and hollows of different stacking aren't told apart.", "search": "The learned potential PET-MAD began 18 scans and 40 guesses with the bonds half made, and refined the lowest, which it also tried at 24 other places. Another learned potential climbed from 32 copies of the lowest tops. DFT tried 2 of the lowest paths, and a lower one may exist. Moves between sites and conformers are taken to be faster than the step. One calculator jumped between all these structures, which is the likely cause of any warning on its trajectory's energy.", "known_errors": ["Against 15 barriers of small molecules on Ru, Rh, Ir and NiAl, derived from measurements (three are those of functionals that match molecular beams, one of them RPBE), the mean absolute error was 0.41 eV (46% of the mean size) in rev-vdW-DF2, 0.50 (55%) in r²SCAN+rVV10, 0.35 (39%) in optB88-vdW and 0.16 (18%) in RPBE. On average rev-vdW-DF2 put the 7 from the gas 0.56 eV (77%) too low, the 5 splittings on the surface 0.29 eV (31%) too low and the 3 recombinations 0.28 eV (22%) too high. In rev-vdW-DF2, 29 differences between them of over 0.2 eV (0.87 on average) were 58% off, and 86% had the right sign. So rev-vdW-DF2 missed our pass mark (0.2 eV and 25%, with differences under 50% off and 85% right in sign). RPBE met it. Trends between faces are barely tested. No measured case had a halogen, a precursor or a large ligand, or was on Mo or a silicide.", "A random 162 steps were searched again on PET-MAD alone, about three times as hard and from another seed. In rev-vdW-DF2 its top was over 0.1 eV lower (about 14% of a typical barrier) in 24, and that much higher in 11. Only 10 of the lower ones were converged saddles that lead to the products, and those were at most 0.5 eV lower.", "As a test of the program alone, VASP made r²SCAN+rVV10 single points on the same structures for 1099 steps of smaller fragments without spin. Its barriers differed from our DFT code's by a mean 0.004 eV (0.6% of their mean size), and by at most 0.03."], "outcome": "The top is a saddle that was converged on DFT's forces, with a negative curvature along its mode. DFT relaxations from its two sides gave the structures before and after it. Those could stop at 0.05 eV/Å, so either may be a shelf and no true minimum.", "top_above_the_reactants_eV": {"rev-vdW-DF2": 1.58, "r²SCAN+rVV10": 1.68, "optB88-vdW": 1.58, "RPBE": 1.49, "range": "0.19 eV, 12% of their mean size (0.10 eV without RPBE)"}, "top_above_the_free_molecule_eV": {"rev-vdW-DF2": -0.65, "r²SCAN+rVV10": -0.71, "optB88-vdW": -0.57, "RPBE": 0.01, "range": "0.72 eV, 148% of their mean size (0.14 eV without RPBE)", "signs": "too near zero to tell"}, "reaction_energy_eV": {"rev-vdW-DF2": 0.94, "r²SCAN+rVV10": 1.01, "optB88-vdW": 0.98, "RPBE": 0.99, "range": "0.07 eV, 7% of their mean size (0.07 eV without RPBE)", "signs": "agree"}, "rates": {"about": "By transition-state theory, at kT/h over the highest in free energy of the top and the two sides, with no tunnelling, diffusion or count of equivalent paths. Where two fragments meet, a constant is per site, and is to be multiplied by both coverages. The adsorbate's atoms vibrate harmonically on a rigid slab, with imaginary modes and those under 50 cm⁻¹ raised to that, which understates the entropy of what is loosely bound.", "°C": [200, 300, 400], "forward": {"rev-vdW-DF2_zero_point_change_to_the_top_eV": -0.18, "rev-vdW-DF2_prefactor_over_the_top_at_300_°C_per_s": "4.7e+13", "log10_rate_constant_per_s": {"rev-vdW-DF2": [-1.4, 1.4, 3.3], "r²SCAN+rVV10": [-2.4, 0.5, 2.5], "optB88-vdW": [-1.4, 1.4, 3.3], "RPBE": [-0.4, 2.2, 4.0], "range": [2.0, 1.7, 1.5], "range_without_RPBE": [1.0, 0.9, 0.8]}}, "backward": {"rev-vdW-DF2_zero_point_change_to_the_top_eV": 0.01, "rev-vdW-DF2_prefactor_over_the_top_at_300_°C_per_s": "4.7e+12", "log10_rate_constant_per_s": {"rev-vdW-DF2": [5.7, 7.0, 7.8], "r²SCAN+rVV10": [5.5, 6.8, 7.6], "optB88-vdW": [6.2, 7.4, 8.2], "RPBE": [7.3, 8.2, 8.9], "range": [1.8, 1.4, 1.3], "range_without_RPBE": [0.7, 0.6, 0.6]}}, "from_the_gas": {"about": "Of an ideal gas that is trapped at every collision, and then either leaves or takes this step, on 15 sites a nm².", "collisions_per_site_and_s_at_10_Pa": [16000.0, 14000.0, 13000.0], "log10_chance_per_collision": {"rev-vdW-DF2": [0.0, 0.0, 0.0], "r²SCAN+rVV10": [0.0, 0.0, 0.0], "optB88-vdW": [0.0, 0.0, 0.0], "RPBE": [-2.8, -2.8, -2.8], "range": [2.8, 2.8, 2.8], "range_without_RPBE": [0.0, 0.0, 0.0]}}}, "in_rev-vdW-DF2": {"apart": {"HCN*": "C to 1 Mo and 1 Si; N to 1 Mo and 1 Si", "CN*": "C to 1 Mo and 2 Si; N to 1 Mo and 2 Si", "H*": "H to 1 Mo"}, "along_the_path": {"before": {"eV_against_the_top_on_the_structures_mesh": -0.3, "parting_C1–H2_Å": 1.11, "bonded": "C to 1 Mo; N to 1 Si"}, "top": {"eV_against_the_top_on_the_structures_mesh": 0.0, "parting_C1–H2_Å": 1.61, "bonded": "C to 1 Mo and 1 Si; H to 1 Mo; N to 1 Si"}, "after": {"eV_against_the_top_on_the_structures_mesh": -0.35, "parting_C1–H2_Å": 2.62, "bonded": "C to 1 Mo and 1 Si; H to 1 Mo and 1 Si; N to 1 Si"}}, "at_the_top": {"bonds_to_the_slab_Å": {"C1–Mo(s)": [1.98], "C1–Si(s)": [2.1], "H2–Mo(s)": [1.8], "N3–Si(s)": [1.96]}, "own_bonds_Å": {"C1–N3": 1.23}, "bader_charge_e": -1.21, "bader_charges_e": {"C1": 0.31, "H2": -0.11, "N3": -1.41}, "work_function_eV": {"clean": 4.45, "with_it": 4.76}, "d_band_centre_of_the_bonded_atoms_when_clean_eV": -0.11, "largest_move_of_a_slab_atom_Å": 0.44, "wavenumbers_cm-1": "712i 149 261 299 405 419 590 1625 1696", "structure_Å": "C1 0.00 0.00 1.53; H2 1.02 1.22 1.75; N3 -0.71 -0.78 2.15; Si(s) -1.13 -1.29 0.31; Mo(s) 0.79 0.96 -0.01"}}, "notes": ["No barrier was sought between the gas and its adsorbed state."], "run_times": ["a search for a fragment's poses with the learned potential PET-MAD (87 atoms): 211 s on 16 vCPUs (Intel Xeon).", "a search for a step's saddles with the learned potential PET-MAD (87 atoms): 1,134 s on 16 vCPUs (AMD EPYC).", "rev-vdW-DF2 search for a saddle and its ends in our DFT code, with the learned potential PET-MAD choosing the steps (87 atoms): 773 s on 16 vCPUs (Intel Xeon).", "rev-vdW-DF2 relaxation of a slab in our DFT code (84 atoms): 23 s on 16 vCPUs (AMD EPYC).", "rev-vdW-DF2 single point on a slab in our DFT code, with a search for lower electronic states, 3 runs (84 to 87 atoms): 35 to 324 s each on 16 vCPUs (AMD EPYC, Intel Xeon).", "r²SCAN+rVV10 single point on a slab in our DFT code, with a search for lower electronic states, 2 runs (84 to 87 atoms): 112 to 251 s each on 16 vCPUs (AMD EPYC, Intel Xeon).", "optB88-vdW single point on a slab in our DFT code, with a search for lower electronic states, 2 runs (84 to 87 atoms): 57 to 63 s each on 16 vCPUs (AMD EPYC, Intel Xeon).", "RPBE single point on a slab in our DFT code, with a search for lower electronic states, 2 runs (84 to 87 atoms): 47 to 101 s each on 16 vCPUs (Intel Xeon).", "searches for saddles and their ends with a learned potential, and not DFT (87 atoms): 16 s on one shared H100.", "rev-vdW-DF2 force constants of an adsorbate by finite differences in our DFT code (87 atoms): 580 s on 16 vCPUs (Intel Xeon)."]}